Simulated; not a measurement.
{"title": "XeF₂ breaking its Xe–F bond, on bare RuAl(110)", "sort": "an etchant's dissociation", "process": "chemical etching, by neutral molecules or atoms in a vacuum, with no ions, light or solvent", "equation": "the surface + XeF₂(g) → F (on 2 Al) + XeF (on 1 Ru)", "notation": "A star marks an atom that is bound to the rest of the solid, a dot a dangling bond, and (g) one molecule or atom in the gas.", "surface": "bare RuAl(110).", "molecules": ["XeF₂, xenon difluoride"], "series": [{"series": "A molecule breaks one of its bonds on a bare surface (the surface: bare RuAl(110))", "what_changes": "the etchant", "here": "XeF₂"}, {"series": "A molecule breaks one of its bonds on a bare surface (the etchant: XeF₂)", "what_changes": "the surface and its site", "here": "bare RuAl(110)"}], "method": {"slab": "The slab was cut from the bulk crystal, with 4 atomic layers. The lowest 2 are held at the bulk's places. For this record DFT relaxed all but the 32 held atoms of the slab's 64 (Al₃₂Ru₃₂), in a periodic cell of 11.91 by 10.31 Å at 125° (1.00 nm²) that is 25 Å high.", "dft": "Plane-wave PAW DFT, with a cutoff of 570 eV (around which the plane waves fade out), a 3×3 mesh of k-points centred on Γ, Gaussian smearing of 0.2 eV and a dipole correction. Each gas is one molecule in a box, at the same cutoff. Structures were converged on r²SCAN+rVV10's own forces, to 0.03 eV/Å unless a doubt says otherwise, by our optimiser, in which a learned potential only chooses the next point. Each energy is then a single point with a search for lower electronic states, magnetic ones included. The values in rev-vdW-DF2 and RPBE are such single points on r²SCAN+rVV10's structures, and not those methods' own minima or saddles. RPBE has no dispersion term, so can put a state that dispersion binds, as it does a large adsorbed molecule, far too high.", "search": "Paths were searched with the potential PET-MAD (PET-MAD-S 1.6, learned from r²SCAN without spin), with D3(BJ) added. From 2 choices of reacting atoms it relaxed 80 poses with the bonds half made, tried to climb from 16 of them to saddles, and drove the bonds from 10 other starts, and found 10 paths, repeats included. The choices were of these sorts: with only F drawn to Ru; with only F drawn to Al. One of the lowest paths was then tried in DFT. A lower path, or another reaction altogether, may exist. Any barrier between the gas and the path's start wasn't searched for in DFT. Beside those counts, a second search from 40 new starts, with another learned potential, offered DFT no further path. The lowest product was sought from poses of the whole gas, and then by 398 relaxations in another learned potential, with the fragments set down at random sites or as in like cases' products. DFT relaxed 6 of the forms that those searches gave. The times that are listed leave out those searches' runs on the potentials.", "zero_point_terms": "They are harmonic, from the vibrations of 4 atoms at and around the reacting bonds, with all the others held.", "warnings": "The optimiser's points go through the program's interface for dynamics, which can warn of a trajectory's energy whenever the search jumps to an unrelated structure. A real change of electronic state at a given structure shows against its single point, and is then listed as a doubt."}, "known_errors": ["This sort of step hasn't been checked against measurements. Where 17 saddles from the same search were set against experiments, mostly for small molecules on silicon and metals, r²SCAN+rVV10's energy from the gas was off by 0.38 eV on average (70% of their mean size), and too low in 16. In a related check of 14 measured bonds of H, O, Cl and I atoms to metals, r²SCAN+rVV10 overbound by a mean 12% (28% in the four with a halogen), where RPBE erred by 5%.", "In a random 44 steps with a whole barrier, a harder search from another seed moved that by a mean 0.04 eV (3%), and lowered no highest saddle by over 0.05 eV, but in two it found only a barrier 0.3 or 0.5 eV (5 or 48%) higher. Of eight with a partial or stray path, it lowered one by 1.05 eV (75% of those barriers' mean). Of 11 with no barrier, it gave a saddle in one. ", "Energies are electronic ones, extrapolated to no smearing, with no zero-point, thermal or entropy terms and no spin–orbit coupling. They hold for this slab and coverage, and the slab's size wasn't varied for this case."], "doubts": ["Some of these results are doubtful; see the notes after them."], "reacting_bonds": {"mechanism_searched": "One Xe–F bond parts. The halves were drawn towards open atoms of the surface, but are free to end anywhere, or to part further.", "site_and_mechanism": "with only F drawn to Al", "bonds_to_break": ["F66–Xe65"], "pairs_that_the_search_drew_together": ["Al57–F66"]}, "outcome": "No barrier was found along this path. DFT followed it downhill to the reacted state. It starts 0.20 eV below the reactants apart, with the gas's nearest atom 3.4 Å from one of the surface's. The lowest product found with no other bond of the gas parted is F (on 1 Al and 2 Ru) + XeF (on 2 Ru).", "values": [{"quantity": "barrier from the path's start to its end", "definition": "No saddle was found, in r²SCAN+rVV10. The other methods didn't test that.", "eV": {"r²SCAN+rVV10": 0.0}}, {"quantity": "reaction energy", "definition": "The energy of the path's end less that of the reactants apart. It's negative where the step releases energy. The product is the minimum in which this path ends, and may not be the lowest.", "eV": {"r²SCAN+rVV10": -3.06, "rev-vdW-DF2": -2.85, "RPBE": -2.16}, "agreement": "The slab's 2 methods with dispersion agree on the sign, and span 0.21 eV, or 7% of r²SCAN+rVV10's value. RPBE, without dispersion, has the same sign as r²SCAN+rVV10.", "zero_point_term_to_add_eV": {"r²SCAN+rVV10": -0.02}}, {"quantity": "reaction energy to the lowest product found", "definition": "The energy of the same bond's splitting, to the lowest product of a separate search over sites and conformers, which a learned potential proposed and DFT relaxed. No path to that product was calculated. This case's series take this value. In it Xe65 is bonded to F67, Ru49 and Ru51; F66 is bonded to Al57, Ru52 and Ru54. r²SCAN+rVV10 chose that product, and in rev-vdW-DF2 and RPBE the record's other one is lower.", "eV": {"r²SCAN+rVV10": -3.16, "rev-vdW-DF2": -2.78, "RPBE": -2.03}, "agreement": "The slab's 2 methods with dispersion agree on the sign, and span 0.38 eV, or 12% of r²SCAN+rVV10's value. RPBE, without dispersion, has the same sign as r²SCAN+rVV10."}], "notes": ["In rev-vdW-DF2 the atoms' moments differ much from r²SCAN+rVV10's in the surface before the step and the path's end.", "In RPBE the atoms' moments differ much from r²SCAN+rVV10's in the surface before the step and the path's end."], "states": {"about": "All of these are r²SCAN+rVV10's, unless a key names another method. An atom's number is its place in the cell, and a bonded neighbour is any atom within about 1.3 times the sum of the covalent radii, which at a saddle can be a mere contact. Energies count from the surface before the step, with any arriving gas far away. Atoms' moments are Hirshfeld's. Where a molecule has no bound empty level, its LUMO is a state of its box. The dipole is the whole cell's, and is positive where its positive end is on top.", "in_order": [{"state": "the surface before the step", "is": "a minimum", "bonded_neighbours_Å": {"Al57": "Ru38 2.57, Ru36 2.57, Ru54 2.58, Ru52 2.58, Ru51 2.58, Ru49 2.58, Al44 2.96, Al41 2.97, Al59 2.98, Al63 2.98"}, "bader_charges_e": {"Al57": 1.72}, "moments_muB": {"cell": 0.06, "Al57": 0.01}, "work_function_eV": 4.83, "cell's_moment_by_method_muB": {"r²SCAN+rVV10": 0.1, "rev-vdW-DF2": 0.0, "RPBE": 0.0}, "dipole_e_Å": 0.0}, {"state": "the arriving gas", "is": "a molecule of XeF₂", "lengths_Å": {"F66–Xe65": 1.99}, "bonded_neighbours_Å": {"Xe65": "F66 1.99, F67 1.99", "F66": "Xe65 1.99"}, "bader_charges_e": {"Xe65": 1.21, "F66": -0.6}, "homo_lumo_gap_eV": {"r²SCAN+rVV10": 4.71}}, {"state": "the path's start", "is": "no minimum, but the point from which DFT's free relaxation began, as the potential's search placed it", "energy_eV": -0.2, "lengths_Å": {"F66–Xe65": 2.01, "Al57–F66": 3.37}}, {"state": "the path's end", "is": "a minimum", "energy_eV": -3.06, "lengths_Å": {"F66–Xe65": 3.73, "Al57–F66": 1.93}, "bonded_neighbours_Å": {"Al57": "F66 1.93, Ru36 2.55, Ru51 2.56, Ru54 2.56, Ru38 2.62, Ru52 2.66, Ru49 2.67, Al63 2.88, Al59 3.01, Al41 3.02, Al44 3.03", "Xe65": "F67 2.25, Ru51 2.79", "F66": "Al57 1.93, Al63 1.95"}, "bader_charges_e": {"Al57": 2.0, "Xe65": 0.34, "F66": -0.92, "sum over the atoms from the gas": -1.21}, "moments_muB": {"cell": -1.0, "Al57": 0.01, "Xe65": -0.03, "F66": 0.0}, "work_function_eV": 6.76, "dipole_e_Å": -1.07, "other_bonds_since_the_reactants": "Ru51–Xe65 and Al63–F66 formed"}]}, "structures": {"about": "Positions in Å of the reacting groups and the atoms that hold them, with the vacuum along +z. The minima and saddles are r²SCAN+rVV10's. The slab is periodic in its plane, so two bonded atoms may be printed a cell apart.", "the path's start": "Ru51 5.95 4.21 12.30; Al57 4.47 6.32 12.29; Al63 1.49 6.32 12.29; Xe65 4.48 5.13 17.47; F66 4.05 5.69 15.58; F67 4.90 4.56 19.33", "the path's end": "Ru51 5.90 4.23 12.35; Al57 4.42 6.31 12.34; Al63 1.54 6.33 12.36; Xe65 5.76 4.25 15.14; F66 3.00 6.29 13.65; F67 5.63 4.20 17.38"}, "notes_on_the_results": {"doubts": ["In r²SCAN+rVV10 this slab is slightly lower with weak magnetic moments, which may be an artefact of the functional.", "The program warned of the electronic state or energy of the path's start (unconfirmed state)."]}, "run_times": ["search for the step's paths with the learned potential PET-MAD and D3(BJ) (67 atoms): 335 s on 16 vCPUs (Intel Xeon).", "starts for a second search with the learned potential PET-MAD and D3(BJ) (67 atoms): 130 s on 8 vCPUs (Intel Xeon).", "searches for saddles and their ends with a learned potential, and not DFT (67 atoms): 17 s on one shared H100.", "r²SCAN+rVV10 relaxation, with the learned potential PET-MAD choosing the steps, 7 runs (64 to 67 atoms): 144 to 3,797 s each on 16 vCPUs (AMD EPYC 9755, Intel Xeon 6975P-C).", "r²SCAN+rVV10 single point, with a search for lower electronic states, 9 runs (64 to 67 atoms): 1,008 to 2,990 s each on 16 vCPUs (AMD EPYC, AMD EPYC 9755, Intel Xeon 6975P-C).", "r²SCAN+rVV10 relaxation of a molecule in the DFT code, with the learned potential PET-MAD choosing the steps (3 atoms): 23 s on 8 vCPUs (AMD EPYC).", "r²SCAN+rVV10 single point of a molecule in the DFT code, with a search for lower electronic states (3 atoms): 21 s on 8 vCPUs (AMD EPYC).", "r²SCAN+rVV10 search for saddles and their ends in the DFT code, with the learned potential PET-MAD choosing the steps (67 atoms): 3,294 s on 16 vCPUs (Intel Xeon).", "rev-vdW-DF2 single point, with a search for lower electronic states, 3 runs (64 to 67 atoms): 204 to 324 s each on 16 vCPUs (AMD EPYC, Intel Xeon, Intel Xeon 6975P-C).", "RPBE single point, with a search for lower electronic states, 3 runs (64 to 67 atoms): 331 to 513 s each on 16 vCPUs (AMD EPYC 9755, Intel Xeon).", "rev-vdW-DF2 single point of a molecule in the DFT code, with a search for lower electronic states (3 atoms): 26 s on 8 vCPUs (Intel Xeon).", "RPBE single point of a molecule in the DFT code, with a search for lower electronic states (3 atoms): 15 s on 8 vCPUs (Intel Xeon).", "r²SCAN+rVV10 force constants by finite differences in the DFT code, 2 runs (64 to 67 atoms): 115 to 3,216 s each on 16 vCPUs (AMD EPYC, Intel Xeon).", "r²SCAN+rVV10 force constants by finite differences in the DFT code (3 atoms): 111 s on 8 vCPUs (Intel Xeon)."]}